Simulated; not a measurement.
{"formula": "Rb2ZrF6", "space_group": "P-3m1", "property": "spin–orbit splittings at the band edges", "method": {"name": "r²SCAN with spin–orbit coupling", "program": "dft", "known_error": "In our tests on 11 semiconductors with no atom heavier than tellurium, r²SCAN's split-off energies were typically 5% under the measured ones (in Carrier and Wei, arXiv:cond-mat/0403409), while its gaps are usually too narrow, and its spin splittings have had only one test against measurement (Sakano et al., arXiv:1205.3005)."}, "notes": ["The bands, and so the gap, were made self-consistent with spin–orbit coupling, with no atom moved.", "The crystal has an inversion, which with time reversal keeps every level twofold, so no band's spins are split.", "Coordinates of k are in the reciprocal axes of the conventional cell.", "The remaining notes are on the crystal's structure and ground state.", "The gap of a halide in r²SCAN is typically 25 to 35% too narrow, by our tests."], "structure": {"cell": {"a": 6.124, "c": 4.766}, "sites": [["Rb", "2d", "1/3", "2/3", 0.3019], ["Zr", "1a", 0, 0, 0], ["F", "6i", 0.1592, 0.8408, 0.7691]], "relaxed_in": "r²SCAN", "starting_structure": "a measured one from the Crystallography Open Database"}, "values": {"r²SCAN_gap_without_the_coupling_eV": 7.61, "r²SCAN_gap_with_the_coupling_eV": 7.6, "valence_top_at": "near k = (0, 0.25, 0.33)", "conduction_bottom_at": "Γ", "valence_spin_splitting_meV": 0, "valence_spin_splitting_coefficient_α_eV_Å": 0, "conduction_split_off_energy_eV": 0.09, "conduction_spin_splitting_meV": 0, "conduction_spin_splitting_coefficient_α_eV_Å": 0}, "ground_state": {"method": "r²SCAN", "program": "dft", "energy_above_hull_meV_per_atom": 0, "magnetic_order": "none"}, "notes_on_the_results": {"notes": ["Without the coupling, the conduction edge at Γ has three levels within 98 meV. With it, the second pair of levels there lies 88 meV higher than the first, and the third 157 meV higher. That fits one threefold level which the crystal field has split, with a split-off energy of 90 meV, though the levels' orbitals weren't examined.", "Without the coupling, the valence edge isn't a threefold level that lies clear of the other bands, so it gets no split-off energy."]}, "run_times": {"this_property": ["r²SCAN+SOC single point with band energies (9 atoms, 80 k-points, with a search for the band edges over many further k-points): 6 s on 16 vCPUs (AMD EPYC)."]}}